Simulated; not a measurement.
{"formula": "Ca3IrSn3", "space_group": "C2/m", "property": "Mössbauer parameters", "of": {"nucleus": "119Sn"}, "method": {"name": "r²SCAN", "program": "dft", "known_error": "In our tests its isomer shifts missed 27 measured ones by 0.12 mm/s on average, and its splittings were typically a quarter off, and too large for tin(II)."}, "notes": ["The parameters are for atoms at rest. Velocities are for the γ ray of 23.87 keV. The splitting has the sign of eQVzz, for the excited level's tabulated quadrupole moment Q of −132 mb (Stone, IAEA, INDC(NDS)-0833, 2021). A site's number counts its element's sites in the structure's order.", "The isomer shift is against CaSnO₃ or SnO₂, from the density at the nucleus by a straight line that is fitted to the measured shifts of 27 sites. How well it ranks similar crystals hasn't been tested.", "Spin–orbit coupling is left out, which can move the gradients at and beside Ir and Sn. In our tests it moved some heavy elements' by next to nothing, and Bi's in Bi₂Se₃ by over half."], "structure": {"cell": {"a": 11.262, "b": 4.607, "c": 15.261, "beta": 109.16}, "sites": [["Ca", "4i", 0.0221, 0, 0.3852], ["Ca", "4i", 0.0985, 0, 0.919], ["Ca", "4i", 0.2408, 0, 0.2398], ["Ir", "4i", 0.2576, 0, 0.6113], ["Sn", "4i", 0.3426, 0, 0.4618], ["Sn", "4i", 0.3837, 0, 0.9226], ["Sn", "4i", 0.4661, 0, 0.7599]], "relaxed_in": "r²SCAN", "starting_structure": "a calculated one from the Alexandria database"}, "values": {"sites": {"Sn1": {"isomer_shift_mm_per_s": 1.82, "quadrupole_splitting_mm_per_s": 1.48, "Vzz_1e21_V_per_m2": -16.3, "asymmetry": 0.77, "Vzz_axis": "along b"}, "Sn2": {"isomer_shift_mm_per_s": 1.99, "quadrupole_splitting_mm_per_s": -1.18, "Vzz_1e21_V_per_m2": 13.3, "asymmetry": 0.68, "Vzz_axis": "at 27° to its shortest bond (to Sn)"}, "Sn3": {"isomer_shift_mm_per_s": 1.89, "quadrupole_splitting_mm_per_s": -1.5, "Vzz_1e21_V_per_m2": 17.7, "asymmetry": 0.38, "Vzz_axis": "towards a neighbouring Sn"}}, "mean_isomer_shift_mm_per_s": 1.9}, "ground_state": {"method": "r²SCAN", "program": "dft", "energy_above_hull_meV_per_atom": 0, "magnetic_order": "none"}, "notes_on_the_results": {"notes": ["By Löwdin's projections, Sn1's valence shell holds 1.44 s and 2.89 p electrons, of which the p orbital along the axis of Vzz holds 1.05 electrons, and the two across it 0.92 each on average; Sn2's valence shell holds 1.42 s and 3.18 p electrons, of which the p orbital along the axis of Vzz holds 0.88 electrons, and the two across it 1.15 each on average; Sn3's valence shell holds 1.42 s and 3.22 p electrons, of which the p orbital along the axis of Vzz holds 0.88 electrons, and the two across it 1.17 each on average. These counts move charge from anions to cations, so they compare only between sites with like neighbours, and to about 0.03 electron. In our tests such counts followed large changes of a gradient, but not always those of about 10%. In a few test crystals an s electron was worth about +3.6 mm/s of shift, and a p electron −0.4."]}, "run_times": {"this_property": ["r²SCAN single point with electric field gradients, 2 runs (14 atoms): 20 s (288 k-points) and 27 s (540 k-points) on 16 vCPUs (AMD EPYC).", "r²SCAN single point (14 atoms, 288 k-points): 25 s on 16 vCPUs (AMD EPYC).", "Together these used 19 vCPU-minutes."]}}